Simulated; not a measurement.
{"title": "Diffusion of Be through ZrC, by Zr vacancies", "series": ["Be in conducting carbides, on a metal's site", "Guests in ZrC, on the Zr site"], "method": "Plane-wave PAW DFT in our DFT code, in a neutral periodic cell of the ideal crystal, of fixed size, at 0 K, with no zero-point energy or spin–orbit coupling. The learned potentials PET-MAD-S 1.6 and PET-OMat-S 1.0 proposed starting structures, and give none of the values. r²SCAN relaxed them with quicker settings: a 2×2×2 k-mesh, a smearing of 0.2 eV, coarser grids, larger cores for a host's late metals, and plane waves that fade out around 390 eV. r²SCAN's energies are single points at those structures, on a 5×5×5 mesh (interpolated from a coarser one) with that cutoff at 390 eV and a search for lower electronic and magnetic states, and are extrapolated from a smearing of 0.1 eV to none. PBEsol, RPBE and optB86b-vdW gave single points on the coarse mesh, with spin only where r²SCAN has moments and with those structures stretched to each one's own lattice, and take r²SCAN's correction for the mesh.", "search": "As the barrier was high, each potential led a search of its own. In the one that is kept, the potential found 66 forms and tried 210 paths between them. Over both, r²SCAN made 109 relaxations, screened the saddles that could matter by single points, and made 70 climbing-image elastic bands, from bent starts. No saddle's vibrations were calculated. The search allows one vacancy, within 6.0 Å of the guest, and at most one host atom on a wrong site, so it leaves out clusters of vacancies. This is diffusion through the perfect lattice, while in a real film grain boundaries are often much faster.", "definitions": "The migration barrier is the highest saddle of the lowest path found on which the guest can travel without end, over the defect's lowest form. The pair has to travel as a whole, so the vacancy must also get round the guest, or leave it and come back. A binding energy is positive where the two attract. The activation energies are the highest saddle over the lone guest on its site, with and without the cost of making the vacancy, and hold at low temperature while few guests are paired. But where a vacancy costs less than the binding energy, most guests on these sites are paired in equilibrium, so the one with equilibrium vacancies counts from the pair, and equals the migration barrier. Clusters aren't allowed for. A guest that prefers another sort of site has to pay that difference too. A removed host atom goes to a reservoir at either of two limits. Each is where the host meets that pure element (hexagonal close-packed Zr; diamond) or, if that comes first, where the other element's vacancies cost nothing. Each method has its own limits, which are named as in r²SCAN. These are outer bounds, which ignore antisites, the host's other compounds and any that the guest would form. A relaxation volume is by how much the defect would swell a free crystal, and directions are on the conventional cell's three axes.", "known_errors": "Against measurements, the main method's activation energies with equilibrium vacancies, taken at a pure element's chemical potential or midway between the two and not at these records' narrower limits, were 51% off on average (2.25 eV, and at worst 101% too high, for Mo in MoSi₂) for 10 cases in TiC, ZrC, NbC, NiAl, MoSi₂, TiSi₂, CoSi₂ and TiN, and 9 were too high. That misses our mark for the values. The other functionals erred alike. The cell's size and the search's limits explain a part. The rest, which wasn't tested, is probably that real samples are off stoichiometry, and diffuse by clusters of defects or along boundaries. So diffusion in a real film may be many decades faster. The barrier wasn't checked apart from the other terms. In tests, a final mesh 1.6 times as dense moved 9 barriers by 0.01 eV on average (0.4% of their size, and 0.03 eV at most), and 21 vacancies' formation energies by 0.03 eV on average (1.4% of their size, and 0.13 eV at most). Cells of twice the size moved 14 barriers by 0.09 eV on average (3.0% of their size, and 0.39 eV at most), and 12 vacancies' formation energies by 0.07 eV on average (2.3% of their size, and 0.29 eV at most). VASP in our DFT code's place moved 7 barriers by 0.01 eV on average (0.3% of their size, and 0.02 eV at most), and 4 vacancies' formation energies by 0.01 eV on average (0.3% of their size, and 0.02 eV at most). The search can miss a lower path or form. Of 53 routes that a test searched again, twice as hard and with other potentials, 4 ended with a saddle or a resting form over 0.1 eV lower, and 2 with one that much higher, by up to 23% of the barrier. Binding energies are less sure in proportion. The denser mesh moved 7 of them by 0.03 eV on average (9% of their size, and 0.06 eV at most), and the larger cells moved 10 by 0.04 eV (10%, and 0.14 eV at most).", "host": {"name": "ZrC", "structure": "rock salt", "space_group": "Fm-3m (225)", "r²SCAN lattice constants, Å": [4.712, 4.712, 4.712], "r²SCAN bulk modulus, GPa": 230, "supercell": "128 sites, at least 13.33 Å from their images", "formation energy, eV per atom": {"r²SCAN": -1.06, "PBEsol": -0.93, "RPBE": -0.92, "optB86b-vdW": -0.99}, "r²SCAN mean Bader charges, e": {"Zr": 2.0, "C": -2.0}, "r²SCAN chemical potentials, in eV from the pure elements'": {"Zr-rich (where C vacancies cost nothing)": {"Zr": -0.98, "C": -1.14}, "C-rich": {"Zr": -2.13, "C": 0.0}}}, "values": {"migration barrier, eV": {"r²SCAN": 4.28, "PBEsol": 4.3, "RPBE": 4.13, "optB86b-vdW": 3.98}, "vacancy's formation energy, eV": {"against pure Zr": {"r²SCAN": 8.07, "PBEsol": 7.75, "RPBE": 7.06, "optB86b-vdW": 8.17}, "Zr-rich (where C vacancies cost nothing)": {"r²SCAN": 7.08, "PBEsol": 6.85, "RPBE": 6.09, "optB86b-vdW": 7.38}, "C-rich": {"r²SCAN": 5.94, "PBEsol": 5.88, "RPBE": 5.21, "optB86b-vdW": 6.19}}, "activation energy with equilibrium vacancies, eV": {"Zr-rich (where C vacancies cost nothing)": {"r²SCAN": 8.66, "PBEsol": 8.53, "RPBE": 7.76, "optB86b-vdW": 8.86}, "C-rich": {"r²SCAN": 7.52, "PBEsol": 7.56, "RPBE": 6.88, "optB86b-vdW": 7.67}}, "the lone vacancy": "It rebuilds itself, which gains 1.78 eV in r²SCAN with the quicker settings. Empty or shared sites: Zr, C, C. An atom of C lies off the sites, 1.35 Å from an atom of C. An atom of C lies off the sites, 1.35 Å from an atom of C.", "binding energy of the lowest pair, eV": {"r²SCAN": 2.7, "PBEsol": 2.62, "RPBE": 2.46, "optB86b-vdW": 2.51}, "activation energy at a fixed concentration of vacancies, eV": {"r²SCAN": 1.58, "RPBE": 1.67}, "the path's highest hop that moves the guest": {"in which": "the guest moves 3.07 Å", "its top over the lowest pair, eV": {"r²SCAN": 3.36, "RPBE": 3.2, "optB86b-vdW": 2.9}}, "directions": "That barrier is for travel in all three dimensions."}, "rates": {"about": "Each is log₁₀ of a rate in s⁻¹, as ν exp(−E/kT) with that functional's energy. ν is 3.5 THz, the frequency in a sine-shaped well of the limiting hop's r²SCAN height, length and mass. That leaves out the entropy and the number of equivalent hops, which can add two or more decades, and an error of 0.1 eV is 0.75 decades at 400 °C.", "one pair's passages over the highest saddle": {"100 °C": {"r²SCAN": -45.2, "PBEsol": -45.5, "RPBE": -43.2, "optB86b-vdW": -41.3}, "400 °C": {"r²SCAN": -19.5, "PBEsol": -19.6, "RPBE": -18.4, "optB86b-vdW": -17.3}, "800 °C": {"r²SCAN": -7.5, "PBEsol": -7.6, "RPBE": -6.8, "optB86b-vdW": -6.2}}}, "the lowest form, in r²SCAN": {"form": "The guest lies off the sites, 0.73 Å from the nearest. Empty or shared sites: Zr (0.7 Å from the guest), C (2.8 Å from the guest), C (2.8 Å from the guest), Zr (3.9 Å from the guest). An atom of C (1.8 Å from the guest) lies off the sites, 1.3 Å from an atom of C. An atom of C (4.5 Å from the guest) lies off the sites, 1.34 Å from an atom of C.", "guest's nearest atoms' distances, Å": {"C": [1.75, 1.93, 2.04, 2.04]}, "guest's Bader charge, e": 1.66, "guest's Bader volume, Å³": 2.0, "guest's moment, μB": 0.0, "relaxation volume, Å³": 2.6, "atoms around the guest (x y z from it, Å)": "C 1.60 -0.50 0.52; C -1.84 -0.42 0.42; C 0.40 -0.38 -1.97; C 0.40 1.97 0.39; Zr -1.89 -0.40 -1.95; Zr -1.89 1.96 0.41; Zr 0.44 1.97 -1.95; C 2.89 -0.43 0.44; C -1.92 1.96 -1.95; Zr -1.97 -0.38 2.74; Zr -2.01 -2.75 0.36; Zr 2.77 2.00 0.41; Zr 0.45 -2.73 -2.05; Zr 2.78 -0.40 -2.00; Zr 0.45 2.06 2.75"}, "the highest saddle, in r²SCAN": {"on a hop in which": "an atom of Zr moves 3.47 Å and an atom of C moves 1.31 Å", "guest's nearest atoms' distances, Å": {"C": [1.84, 1.84, 1.89, 1.93]}, "guest's Bader charge, e": 1.64, "guest's Bader volume, Å³": 2.0, "guest's moment, μB": 0.0, "relaxation volume, Å³": -1.7, "atoms around the guest (x y z from it, Å)": "C -0.56 -0.27 1.74; C 1.74 -0.27 -0.56; C -0.67 1.63 -0.67; C -1.34 0.39 -1.34; Zr 1.79 -0.28 1.79; C -0.80 -0.21 -2.60; C -2.60 -0.21 -0.80; Zr -0.61 2.08 1.77; Zr 1.77 2.08 -0.61; Zr -1.62 -2.16 -1.62; C 1.73 2.11 1.73; Zr 1.85 -2.60 -0.60; Zr -0.60 -2.60 1.85; Zr -2.91 -0.31 1.73; Zr 1.73 -0.31 -2.91"}, "path": {"about": "Energies here are r²SCAN's with the quicker settings, over form A, which is the lowest with the final ones. These hops can be repeated without end, and each round advances the guest by 1.67 Å along [1 1 0] on average.", "forms": {"A": {"energy, eV": 0.0, "form": "The guest lies off the sites, 0.73 Å from the nearest. Empty or shared sites: Zr (0.7 Å from the guest), C (2.8 Å from the guest), C (2.8 Å from the guest), Zr (3.9 Å from the guest). An atom of C (1.8 Å from the guest) lies off the sites, 1.3 Å from an atom of C. An atom of C (4.5 Å from the guest) lies off the sites, 1.34 Å from an atom of C."}, "B": {"energy, eV": 0.56, "form": "The guest lies off the sites, 0.72 Å from the nearest. Empty or shared sites: Zr (0.7 Å from the guest), C (2.8 Å from the guest), C (2.8 Å from the guest), Zr (3.9 Å from the guest). An atom of C (1.8 Å from the guest) lies off the sites, 1.3 Å from an atom of C. An atom of C (4.8 Å from the guest) lies off the sites, 1.52 Å from an atom of C."}, "C": {"energy, eV": 0.04, "form": "The guest lies off the sites, 0.88 Å from the nearest. Empty or shared sites: Zr (0.9 Å from the guest), C (2.6 Å from the guest), C (3.0 Å from the guest), Zr (3.9 Å from the guest). An atom of C (1.9 Å from the guest) lies off the sites, 1.38 Å from an atom of C. An atom of C (4.4 Å from the guest) lies off the sites, 1.34 Å from an atom of C."}, "D": {"energy, eV": 1.24, "form": "The guest lies off the sites, 0.84 Å from the nearest. Empty or shared sites: Zr (0.8 Å from the guest), C (3.0 Å from the guest), Zr (3.4 Å from the guest). An atom of C (4.4 Å from the guest) lies off the sites, 1.34 Å from an atom of C."}, "E": {"energy, eV": 0.67, "form": "The guest lies off the sites, 0.82 Å from the nearest. Empty or shared sites: Zr (0.8 Å from the guest), C (2.9 Å from the guest), Zr (4.0 Å from the guest). An atom of C (3.6 Å from the guest) lies off the sites, 1.32 Å from an atom of C."}, "F": {"energy, eV": 1.2, "form": "The guest lies off the sites, 0.71 Å from the nearest. Empty or shared sites: Zr (0.7 Å from the guest), C (2.8 Å from the guest), Zr (3.9 Å from the guest). An atom of C (1.7 Å from the guest) lies off the sites, 1.27 Å from an atom of C."}, "G": {"energy, eV": 0.95, "form": "The guest lies off the sites, 0.81 Å from the nearest. Empty or shared sites: Zr (0.8 Å from the guest), C (2.8 Å from the guest), C (2.9 Å from the guest), Zr (4.0 Å from the guest). An atom of C (2.0 Å from the guest) lies off the sites, 1.31 Å from an atom of C. An atom of C (2.1 Å from the guest) lies off the sites, 1.31 Å from an atom of C."}, "H": {"energy, eV": 1.71, "form": "The guest lies off the sites, 0.87 Å from the nearest. Empty or shared sites: Zr (0.9 Å from the guest), C (2.7 Å from the guest), Zr (4.0 Å from the guest). An atom of C (1.9 Å from the guest) lies off the sites, 1.46 Å from an atom of C."}, "I": {"energy, eV": 1.33, "form": "The guest lies off the sites, 0.92 Å from the nearest. Empty or shared sites: Zr (0.9 Å from the guest), C (2.7 Å from the guest), Zr (4.0 Å from the guest). An atom of C (1.9 Å from the guest) lies off the sites, 1.33 Å from an atom of C."}, "J": {"energy, eV": 2.24, "form": "The guest lies off the sites, 0.94 Å from the nearest. Empty or shared sites: Zr (0.9 Å from the guest), C (2.7 Å from the guest), Zr (3.1 Å from the guest). An atom of C (1.9 Å from the guest) lies off the sites, 1.37 Å from an atom of C."}, "K": {"energy, eV": 2.23, "form": "The guest lies off the sites, 0.89 Å from the nearest. Empty or shared sites: Zr (0.9 Å from the guest), C (2.7 Å from the guest), Zr (3.2 Å from the guest). An atom of C (1.9 Å from the guest) lies off the sites, 1.53 Å from an atom of C."}}, "hops": [{"from": "A", "to": "B", "in which": "an atom of C moves 0.76 Å and an atom of C moves 0.66 Å", "top, eV": 0.76}, {"from": "B", "to": "A", "in which": "an atom of C moves 0.76 Å and an atom of C moves 0.66 Å", "top, eV": 0.76}, {"from": "A", "to": "C", "in which": "an atom of C moves 0.79 Å and an atom of C moves 0.65 Å", "top, eV": 0.42}, {"from": "C", "to": "D", "in which": "an atom of C moves 2.36 Å and the guest moves 1.57 Å", "top, eV": 2.53}, {"from": "D", "to": "E", "in which": "an atom of C moves 1.82 Å", "top, eV": 3.18}, {"from": "E", "to": "F", "in which": "an atom of C moves 1.91 Å", "top, eV": 2.25}, {"from": "F", "to": "G", "in which": "an atom of C moves 1.17 Å and the guest moves 1.0 Å", "top, eV": 1.72}, {"from": "G", "to": "H", "in which": "an atom of C moves 0.81 Å", "top, eV": 1.82}, {"from": "H", "to": "I", "in which": "an atom of C moves 0.7 Å", "top, eV": 1.77}, {"from": "I", "to": "I", "in which": "an atom of Zr moves 3.47 Å and an atom of C moves 1.31 Å", "top, eV": 4.25}, {"from": "I", "to": "H", "in which": "an atom of C moves 0.7 Å", "top, eV": 1.77}, {"from": "H", "to": "G", "in which": "an atom of C moves 0.81 Å", "top, eV": 1.82}, {"from": "G", "to": "J", "in which": "an atom of C moves 1.15 Å and the guest moves 1.04 Å", "top, eV": 2.59}, {"from": "J", "to": "K", "in which": "an atom of C moves 0.73 Å", "top, eV": 2.49}, {"from": "K", "to": "D", "in which": "the guest moves 3.07 Å", "top, eV": 3.32}, {"from": "D", "to": "C", "in which": "an atom of C moves 2.36 Å and the guest moves 1.57 Å", "top, eV": 2.53}, {"from": "C", "to": "A", "in which": "an atom of C moves 0.79 Å and an atom of C moves 0.65 Å", "top, eV": 0.42}]}, "run_times": ["r²SCAN relaxation of the perfect supercell, in our DFT code (128 atoms): 56 s on 16 vCPUs (AMD EPYC).", "r²SCAN single points at the full cutoff, on the fine mesh with a search for lower electronic states, and on the coarse mesh, in our DFT code (128 atoms): 667 s on 16 vCPUs (AMD EPYC).", "single points in PBEsol, RPBE, optB86b-vdW, in our DFT code (128 atoms): 83 s on 8 vCPUs (AMD EPYC).", "relaxations of a reference crystal or molecule in each functional, in our DFT code, 8 runs (2 to 8 atoms): 4 to 13 s each on 8 vCPUs (AMD EPYC).", "a search for forms and paths with the learned potential PET-OMat-S 1.0, which only proposes structures (127 atoms): 3,282 s on 8 vCPUs (AMD EPYC).", "a stretch of the search for the lowest path, which is many r²SCAN relaxations and elastic bands, in our DFT code, 2 runs (127 atoms): 511 to 1,216 s each on one H100.", "a search for forms and paths with the learned potential PET-MAD-S 1.6, which only proposes structures (127 atoms): 16,236 s on 8 vCPUs (Intel Xeon).", "r²SCAN single points at the full cutoff, on the fine mesh with a search for lower electronic states, and on the coarse mesh, in our DFT code, 7 runs (127 to 128 atoms): 27 to 74 s each on one H100.", "single points in PBEsol, RPBE, optB86b-vdW, in our DFT code, 3 runs (127 to 128 atoms): 9 to 61 s each on one H100.", "a search for single sites' forms with the learned potential PET-OMat-S 1.0, which only proposes structures, 2 runs (127 to 128 atoms): 77 to 346 s each on 4 vCPUs (AMD EPYC, Intel Xeon).", "r²SCAN relaxations of one site, in our DFT code, 2 runs (127 to 128 atoms): 94 to 669 s each on 8 vCPUs (AMD EPYC, AMD EPYC 9755)."]}